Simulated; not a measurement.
{"series": "Interstitial B at the perfect screw dislocation (glide set) in diamond-cubic elements", "what_changes": "the host", "about": "These values are gathered from the members' own records, and the series may have further members that aren't given here. A pair of members is compared in the methods that have both. The methods disagree on it if two put it in opposite orders, each by more than any stated margin, and it's otherwise too close to tell if one is within that margin. Signs are counted likewise. A percentage is null where the mean size is within the margin. Agreement between methods doesn't show that they're right.", "quantities": [{"quantity": "the binding energy at the best place found, with the Fermi level at mid-gap unless a note says otherwise, in eV (positive for attraction)", "methods_and_checks": ["Plane-wave PAW DFT, on periodic arrays of dislocations 1 to 4 nm apart. r²SCAN relaxed the structures, and the other methods are single points. This kind of calculation missed its small check against measurements. In Si, r²SCAN binds neutral O 44% and neutral B 90% more strongly than measured, and neutral Au 53% more weakly, though measurements average over sites. A weaker check of sites, mostly against images of nitride alloys, passed with 9 of 10: in eight cases in GaN, AlN and diamond (four from one experiment) r²SCAN puts the solute on the observed side of the core, as its size alone would, and in GaN it picks the dislocation that gathers more Al, but not the one that gathers more Mg. Binding energies in other hosts, and the charge levels, are unchecked."], "members": [{"member": "Si", "note": "Its charge is −1 at the core and +1 in the perfect crystal.", "r²SCAN": 2.3, "HSE06": 2.19, "dielectric-dependent r²SCAN hybrid": 2.32}, {"member": "Ge", "note": "Its charge is −1 at the core and +1 in the perfect crystal. Its Fermi level is 48% of the way up the gap. In r²SCAN the clean cell would itself take up charge at that Fermi level, so the neutral line isn't the true reference there. Its record lists other doubts.", "r²SCAN": 2.62, "HSE06": 2.75, "dielectric-dependent r²SCAN hybrid": 2.63}], "agreement": {"margin": 0.03, "all methods": {"on_each_member's_sign": {"agree": 2, "disagree": 0}, "on_each_pair's_order": {"agree": 1, "disagree": 0}}, "HSE06 against r²SCAN": {"on_each_member's_sign": {"agree": 2, "disagree": 0}, "on_each_pair's_order": {"agree": 1, "disagree": 0}, "mean_difference": 0.01, "mean_absolute_difference_as_percent_of_the_mean_size": 4.9, "mean_absolute_difference_in_changes_between_members_as_percent_of_their_mean_size": 75.0}, "dielectric-dependent r²SCAN hybrid against r²SCAN": {"on_each_member's_sign": {"agree": 2, "disagree": 0}, "on_each_pair's_order": {"agree": 1, "disagree": 0}, "mean_difference": 0.015, "mean_absolute_difference_as_percent_of_the_mean_size": 0.6, "mean_absolute_difference_in_changes_between_members_as_percent_of_their_mean_size": 3.1}}}]}